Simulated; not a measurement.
{"series": "Reduction of W(VI) with 2 × L, at a net charge of −2, to W(V), with no proton", "what_changes": "the ligand L", "about": "These values are gathered from the members' own records, and the series may have further members that aren't given here. A pair of members is compared in the methods that have both. The methods disagree on it if two put it in opposite orders, each by more than any stated margin, and it's otherwise too close to tell if one is within that margin. Signs are counted likewise. A percentage is null where the mean size is within the margin. Agreement between methods doesn't show that they're right.", "quantities": [{"quantity": "standard potential against the hydrogen electrode, in V, with 12 outer waters", "methods_and_checks": ["Single points in def2-TZVPD and SMD water, with any CCSD(T) in a local approximation (DLPNO) and near its basis limit, on B3LYP-D4's structures and vibrations of the lowest forms that a learned potential proposed, at 25 °C. Any CCSD(T) has ωB97M-V's outer waters. All methods share their arrangements, which scatter by about 6 kJ/mol a solute, so small differences between members may be chance. Against 76 potentials that were measured, or follow from measured constants, ωB97M-V's values with 12 outer waters were 0.20 V off on average (34% of their mean size), with a mean error of +0.12. The other methods' average misses were: PBE0-D3(BJ) 0.19, r²SCAN-D4 0.31, CCSD(T) 0.08 (on 12). Between like-charged cases that differ only in the ion or the ligand, the 104 changes were off by 35% of their measured mean size, and 96% of the 83 of 0.2 V or more had the right sign. Within one oxidation state, the 46 changes were off by 14% of their measured mean size, and 100% of the 35 of 0.2 V or more had the right sign. The check of ωB97M-V, whose marks were 0.3 V, 50% and 85%, was passed."], "members": [{"member": "chloride", "note": "[WO₂Cl₂(OH)₂]²⁻ + e⁻ ⇌ [WO₃Cl₂]³⁻ + H₂O. Its record lists a doubt.", "ωB97M-V": -1.68, "PBE0-D3(BJ)": -1.57, "r²SCAN-D4": -1.84}, {"member": "fluoride", "note": "[WO₂F₂(OH)₂]²⁻ + e⁻ ⇌ [WO₂F₂(OH)₂]³⁻. Its record lists a doubt.", "ωB97M-V": -1.52, "PBE0-D3(BJ)": -1.49, "r²SCAN-D4": -1.71}], "agreement": {"margin": 0.05, "all methods": {"on_each_member's_sign": {"agree": 2, "disagree": 0}, "on_each_pair's_order": {"agree": 1, "disagree": 0}}, "PBE0-D3(BJ) against ωB97M-V": {"on_each_member's_sign": {"agree": 2, "disagree": 0}, "on_each_pair's_order": {"agree": 1, "disagree": 0}, "mean_difference": 0.07, "mean_absolute_difference_as_percent_of_the_mean_size": 4.4, "mean_absolute_difference_in_changes_between_members_as_percent_of_their_mean_size": 50.0}, "r²SCAN-D4 against ωB97M-V": {"on_each_member's_sign": {"agree": 2, "disagree": 0}, "on_each_pair's_order": {"agree": 1, "disagree": 0}, "mean_difference": -0.175, "mean_absolute_difference_as_percent_of_the_mean_size": 10.9, "mean_absolute_difference_in_changes_between_members_as_percent_of_their_mean_size": 18.7}}}, {"quantity": "standard potential against the hydrogen electrode, in V, with no outer waters", "methods_and_checks": ["Single points in def2-TZVPD and SMD water, with any CCSD(T) in a local approximation (DLPNO) and near its basis limit, on B3LYP-D4's structures and vibrations of the lowest forms that a learned potential proposed, at 25 °C. Each species' form was chosen by ωB97M-V, allowing for outer waters, and so needn't be its lowest without them, or in another method. Against 76 potentials that were measured, or follow from measured constants, ωB97M-V's values with no outer waters were 0.47 V off on average (83% of their mean size), with a mean error of +0.43. The other methods' average misses were: PBE0-D3(BJ) 0.36, r²SCAN-D4 0.27, LC-ωPBE-D3(BJ) 0.44, CCSD(T) 0.29 (on 12). Between like-charged cases that differ only in the ion or the ligand, the 104 changes were off by 29% of their measured mean size, and 99% of the 83 of 0.2 V or more had the right sign. Within one oxidation state, the 46 changes were off by 18% of their measured mean size, and 100% of the 35 of 0.2 V or more had the right sign. The check of ωB97M-V, whose marks were 0.3 V, 50% and 85%, was missed."], "members": [{"member": "chloride", "note": "[WO₂Cl₂(OH)₂]²⁻ + e⁻ ⇌ [WO₃Cl₂]³⁻ + H₂O. Its record lists a doubt.", "ωB97M-V": -2.25, "PBE0-D3(BJ)": -2.46, "r²SCAN-D4": -2.69, "LC-ωPBE-D3(BJ)": -2.39}, {"member": "fluoride", "note": "[WO₂F₂(OH)₂]²⁻ + e⁻ ⇌ [WO₂F₂(OH)₂]³⁻. Its record lists a doubt.", "ωB97M-V": -2.07, "PBE0-D3(BJ)": -2.34, "r²SCAN-D4": -2.55, "LC-ωPBE-D3(BJ)": -2.19}], "agreement": {"margin": 0.05, "all methods": {"on_each_member's_sign": {"agree": 2, "disagree": 0}, "on_each_pair's_order": {"agree": 1, "disagree": 0}}, "PBE0-D3(BJ) against ωB97M-V": {"on_each_member's_sign": {"agree": 2, "disagree": 0}, "on_each_pair's_order": {"agree": 1, "disagree": 0}, "mean_difference": -0.24, "mean_absolute_difference_as_percent_of_the_mean_size": 11.1, "mean_absolute_difference_in_changes_between_members_as_percent_of_their_mean_size": 33.3}, "r²SCAN-D4 against ωB97M-V": {"on_each_member's_sign": {"agree": 2, "disagree": 0}, "on_each_pair's_order": {"agree": 1, "disagree": 0}, "mean_difference": -0.46, "mean_absolute_difference_as_percent_of_the_mean_size": 21.3, "mean_absolute_difference_in_changes_between_members_as_percent_of_their_mean_size": 22.2}, "LC-ωPBE-D3(BJ) against ωB97M-V": {"on_each_member's_sign": {"agree": 2, "disagree": 0}, "on_each_pair's_order": {"agree": 1, "disagree": 0}, "mean_difference": -0.13, "mean_absolute_difference_as_percent_of_the_mean_size": 6.0, "mean_absolute_difference_in_changes_between_members_as_percent_of_their_mean_size": 11.1}}}]}